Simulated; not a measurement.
{"formula": "ScNiRhIr", "space_group": "Pmmm", "property": "Mössbauer parameters", "of": {"nucleus": "193Ir"}, "method": {"name": "r²SCAN", "program": "dft", "known_error": "These runs use's own PAW data, which differ from the ground state's."}, "notes": ["Spin–orbit coupling is left out, which can move the gradients at and beside Ir. In our tests it moved some heavy elements' by next to nothing, and Bi's in Bi₂Se₃ by over half."], "values": {"sites": {"Ir": {"isomer_shift_mm_per_s": 1.1, "quadrupole_splitting_mm_per_s": -2.05, "Vzz_1e21_V_per_m2": -13.1, "asymmetry": 0.29, "Vzz_axis": "along b"}}}, "structure": {"cell": {"a": 3.716, "b": 3.875, "c": 3.921}, "sites": [["Sc", "1a", 0, 0, 0], ["Ni", "1g", 0, 0.5, 0.5], ["Rh", "1f", 0.5, 0.5, 0], ["Ir", "1d", 0.5, 0, 0.5]], "relaxed_in": "r²SCAN", "starting_structure": "a calculated one from the Alexandria database"}, "ground_state": {"method": "r²SCAN", "program": "dft", "energy_above_hull_meV_per_atom": 61, "magnetic_order": "none"}, "notes_on_the_results": {"notes": ["The parameters are for atoms at rest. Velocities are for the γ ray of 73 keV. The splitting has the sign of eQVzz, for the ground level's tabulated quadrupole moment Q of +751 mb (Stone, IAEA, INDC(NDS)-0833, 2021).", "By Löwdin's projections in the DFT code, Ir's d orbitals hold 8.08 electrons, and dxy + dx²−y² − (dxz + dyz)/2 − dz² is +0.12, with z along the axis of Vzz. These counts move charge from anions to cations, so they compare only between sites with like neighbours, and to about 0.03 electron. A positive imbalance makes Vzz more positive, but uneven p orbitals, which aren't counted, often outweigh it.", "The isomer shift is against Ir metal, from the density at the nucleus by a straight line that is fitted to the measured shifts of 7 sites. So few sites make the known error itself unsure, and five of them are complex ions, which we calculated in salts of our own choice."]}, "run_times": {"this_property": ["r²SCAN single point with electric field gradients (4 atoms, 17,556 k-points): 2.3 min on 4 vCPUs (Intel Xeon).", "r²SCAN single point with electric field gradients on a coarser k-mesh as a check (4 atoms, 6,720 k-points): 2.2 min on 4 vCPUs (Intel Xeon).", "r²SCAN single point (4 atoms, 3,718 k-points): 42 s on 4 vCPUs (AMD EPYC).", "Together these used 21 vCPU-minutes."]}}